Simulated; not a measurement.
{"formula": "LaGaOS2", "space_group": "Pbcm", "property": "point defect", "of": {"defect": "Si on Ga's site"}, "method": {"name": "DD-RSH-CAM supercell at one k-point, with the atoms held where r²SCAN left them after a search in PBEsol, and corrected for its size", "program": "VASP 6.6.1, with our DFT code for the band gap and the permittivities, and pydefect 0.10.1 for the correction", "known_error": "Seventeen donors' levels were 0.19 eV from measured ones on average, but the six deeper than 0.1 eV were 0.4 off and the worst 1.7."}, "notes": ["Charges from +1 to −1 were calculated, in a supercell of 80 atoms whose images lie 11.6 Å apart. There, at one mean-value k-point, away from Γ, VASP relaxed eleven defect structures with PBEsol, and then, with r²SCAN, the best at each charge that the defect held. A relaxation stops, often at its first step in the second functional, once it is predicted to gain under 4 meV more in the first or 8 meV in the second, and that gain is counted. One that runs out of steps may have up to 50 meV left. The size correction (after Kumagai and Oba) uses a static permittivity of 16 to 33 by axis.", "Only the nearest neighbours are listed, so longer bonds may be left out.", "In our tests on nine oxides of Zn, Cd or main-group metals, DD-RSH-CAM's gap was always wider than the measured one, by 0.7 eV on average. So this gap may be too wide, and levels may lie nearer one edge or both than is given.", "The remaining notes are on the crystal's structure and ground state.", "A real form can lie above another if it is made at high pressure or temperature. DFT can also misrank two forms, as r²SCAN puts rutile above anatase, and hcp Co above bcc.", "The gap in r²SCAN is typically 20 to 30% too narrow, by our tests."], "caution": "Some of these results are doubtful; see the notes after them.", "values": {"host_band_gap_eV": 3.42, "stable_charges": null, "transition_levels": [{"charges": "+1/-1", "above_valence_band_eV": null, "below_conduction_band_eV": null}]}, "structure": {"cell": {"a": 5.791, "b": 11.51, "c": 5.574}, "sites": [["La", "4d", 0.1501, 0.1075, 0.25], ["Ga", "4d", 0.4815, 0.8351, 0.25], ["O", "4c", 0.3758, 0.25, 0], ["S", "4d", 0.0999, 0.8452, 0.25], ["S", "4d", 0.3427, 0.5096, 0.25]], "relaxed_in": "r²SCAN", "starting_structure": "a calculated one from the Materials Project"}, "ground_state": {"method": "r²SCAN", "program": "our DFT code", "energy_above_hull_meV_per_atom": 13, "magnetic_order": "none"}, "notes_on_the_results": {"notes": ["VASP then ran DD-RSH-CAM on three of the defect's structures and on the perfect cell, with the atoms held. Those are the states that were stable in r²SCAN or might become so, and the hybrid hasn't tested any other charge. The valence-band top is the perfect cell's highest level, moved by r²SCAN's step from its k-point to the true top, and the gap of 3.4 eV is DD-RSH-CAM's by our DFT code. DD-RSH-CAM's share of exact exchange falls from 100% at short range to 16% at long range, which is the inverse of the crystal's electronic permittivity, and is half way between at 0.4 Å.", "The study in r²SCAN has these doubts. At a charge of 0 the electron settles on La, whose empty 4f levels r²SCAN puts too low, so that charge's energy and levels aren't settled. The hybrid ran only on its structures, so a level beside a charge of 0 isn't settled here either.", "As the Fermi level rises through the gap, the defect's charge seems to go from +1 to −1. (+1/−1) isn't settled, and came out 3.34 eV above the valence-band top and 0.08 eV below the conduction-band bottom. It takes more than one electron at once, but there the charge 0 lies 0.05 eV higher by a hydrogen-like estimate, so near that a negative U isn't shown.", "Counting from the valence-band top, the study from r²SCAN's energies, in HSE06's gap of 3.0 eV, has (+1/0) at 2.87 eV. That puts (+1/0) 0.17 eV below HSE06's conduction-band bottom. That study's energy at a charge of 0 isn't plain r²SCAN's, whose self-interaction tends to spread a carrier. The trapped electron's energy is taken from its orbital, as calculated in the same structure without that carrier. Not all of that study's levels are settled.", "At a charge of +1, it has 2 O at 1.67 Å and 2 S at 2.12 Å, where Ga had 2 O at 1.89 Å and 2 S at 2.21 to 2.25 Å. At a charge of −1, it has 2 O at 1.74 Å and 2 S at 2.34 to 2.44 Å, where Ga had 2 O at 1.89 Å and 2 S at 2.21 to 2.25 Å.", "In DD-RSH-CAM some of the charge is in a band at a charge of 0, so that state is left out.", "Much of the conduction-band bottom lies on La, whose 4f levels r²SCAN misplaces, so the defect's levels are less sure than usual.", "No starting structure put a second electron into the first one's distortion, so a state with two may lie lower than any here, which would deepen its level or add one.", "The remaining notes are on the crystal's structure and ground state.", "The crystal lies 13 meV per atom above another structure of this formula, one built by analogy with a form of LaGaOSe₂, in space group Pca2_1."]}, "run_times": {"this_property": ["Our DFT code, r²SCAN DFPT permittivity and Born charges with their ground state (20 atoms, 48 k-points, further k-points of its own for the field's response): 25 s on 16 vCPUs (AMD EPYC).", "Our DFT code, RPA@r²SCAN dielectric matrix at one q-point with its ground state (20 atoms, 2 k-points, 1,550 empty bands, 150 eV screening cutoff): 52 s on 16 vCPUs (Intel Xeon).", "Our DFT code, DD-RSH-CAM single point (20 atoms, 24 k-points): 1.8 min on 16 vCPUs (Intel Xeon).", "Our DFT code, DD-RSH-CAM's screened stand-in single point with band energies (20 atoms, 24 k-points, bands at 3 k-points): 5.0 min on 16 vCPUs (Intel Xeon).", "Our DFT code, r²SCAN single point (20 atoms, 24 k-points): 19 s on 4 vCPUs (Intel Xeon).", "Our DFT code, HSE06 single point with band energies (20 atoms, 24 k-points, bands at 3 k-points): 2.1 min on 16 vCPUs (AMD EPYC).", "Our DFT code, r²SCAN single point with band energies (20 atoms, 64 k-points, bands at 4 k-points): 35 s on 4 vCPUs (Intel Xeon).", "Our DFT code, r²SCAN DFPT Γ-point phonons, permittivity and Born charges with their ground state (20 atoms, 48 k-points, further k-points of its own for the field's response): 75 s on 16 vCPUs (AMD EPYC).", "pydefect, finite-size charge corrections, 20 runs: 2 to 4 s each on 4 vCPUs, summing to 56 s.", "Its runs, timed or not, include those on the perfect crystal, and the semilocal search for the defect's structures."]}}